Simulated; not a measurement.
{"formula": "Cu2Al2SeS3", "space_group": "C2", "property": "point defect", "of": {"defect": "Cr on Cu's site"}, "method": {"name": "DD-RSH-CAM supercell at one k-point, with the atoms held where r²SCAN left them after a search in PBEsol, and corrected for its size", "program": "Our DFT code for the hybrid's energies, with VASP 6.6.1 for the search and the defect's orbitals, our DFT code for the band gap and the permittivities, and pydefect 0.10.1 for the correction", "known_error": "Only four levels of V to Ni in semiconductors were checked, which were 0.5 eV from measured ones on average and up to 1.2. Those checks against measurement, and any on this hybrid's levels in the notes, took its energies from VASP, and weren't repeated with our DFT code's, which are used here."}, "notes": ["Charges from +3 to −3 were calculated, in a supercell of 48 atoms whose images lie 10.0 Å apart. There, at one mean-value k-point, away from Γ, VASP relaxed 39 defect structures with PBEsol, and then, with r²SCAN, the best at each charge that the defect held. A relaxation stops, often at its first step in the second functional, once it is predicted to gain under 4 meV more in the first or 8 meV in the second, and that gain is counted. One that runs out of steps may have up to 50 meV left. The size correction (after Kumagai and Oba) uses a static permittivity of 8.1 to 8.4 by axis.", "Where Cr has a partly filled d or f shell, its levels are less sure, since its structures and spins are r²SCAN's, and a hybrid too can misplace such a shell.", "Only the nearest neighbours are listed, so longer bonds may be left out.", "The remaining notes are on the crystal's structure and ground state.", "r²SCAN puts Cu's and Ag's filled d levels too high, so such a compound's gap is typically 0.6 to 1.1 eV too narrow, and can close."], "structure": {"cell": {"a": 11.871, "b": 5.365, "c": 5.369, "beta": 116.57}, "sites": [["Cu", "4c", 0.1321, 0, 0.8676], ["Al", "4c", 0.1274, 0.5205, 0.3839], ["Se", "2a", 0, 0.2625, 0], ["S", "2b", 0, 0.7578, 0.5], ["S", "4c", 0.2501, 0.2652, 0.7413]], "relaxed_in": "r²SCAN", "starting_structure": "a calculated one from the Open Quantum Materials Database"}, "values": {"host_band_gap_eV": 3.61, "stable_charges": [2, 1, 0, -1], "transition_levels": [{"charges": "+2/+1", "above_valence_band_eV": 0.98, "below_conduction_band_eV": 2.63}, {"charges": "+1/0", "above_valence_band_eV": 1.77, "below_conduction_band_eV": 1.83}, {"charges": "0/-1", "above_valence_band_eV": 3.49, "below_conduction_band_eV": 0.12}]}, "ground_state": {"method": "r²SCAN", "program": "our DFT code", "energy_above_hull_meV_per_atom": 5, "magnetic_order": "none"}, "notes_on_the_results": {"notes": ["VASP then ran DD-RSH-CAM on five of the defect's structures and on the perfect cell, with the atoms held. Those are the states that were stable in r²SCAN or might become so, and the hybrid hasn't tested any other charge. The valence-band top is the perfect cell's highest level, moved by r²SCAN's step from its k-point to the true top, and the gap of 3.6 eV is DD-RSH-CAM's by our DFT code. DD-RSH-CAM's share of exact exchange falls from 100% at short range to 16% at long range, which is the inverse of the crystal's electronic permittivity, and is half way between at 0.4 Å. In our tests DD-RSH-CAM gives Cu₂O its measured gap, but makes those of CuCl, CuBr and CuI 0.5 to 0.8 eV too wide. Our DFT code then ran each of VASP's DD-RSH-CAM supercells again, with its own PAW files, starting from VASP's spins, and sought no other spin. The hybrid's energies and forces, the potentials for its size corrections and the perfect cell's levels are all our DFT code's. VASP's runs give only the shapes and heights of the defect's orbitals, which decide whether a state counts, and the atoms' shares of the spin.", "As the Fermi level rises through the gap, the defect's charge goes from +2 to +1, then 0, then −1. (+2/+1) lies 0.98 eV above the valence-band top and 2.63 eV below the conduction-band bottom. (+1/0) lies 1.77 eV above the valence-band top and 1.83 eV below the conduction-band bottom. (0/−1) lies 3.49 eV above the valence-band top and 0.12 eV below the conduction-band bottom.", "Counting from the valence-band top, the study from r²SCAN's energies, in HSE06's gap of 2.8 eV, has (+1/0) at 1.08 eV; (0/−1) at 2.76 eV. That puts (+1/0) 1.77 eV and (0/−1) 0.09 eV below HSE06's conduction-band bottom.", "At a charge of +2, with three unpaired electrons and 77% of the atoms' spin on one Cr, it has 3 S at 2.35 to 2.39 Å and 1 Se at 2.48 Å, where Cu had 3 S at 2.30 Å and 1 Se at 2.44 Å. At a charge of +1, with four unpaired electrons and 97% of the atoms' spin on one Cr, it has 3 S at 2.36 to 2.44 Å and 1 Se at 2.54 Å, where Cu had 3 S at 2.30 Å and 1 Se at 2.44 Å. At a charge of 0, with five unpaired electrons and 95% of the atoms' spin on one Cr, it has 3 S at 2.41 Å and 1 Se at 2.59 Å, where Cu had 3 S at 2.30 Å and 1 Se at 2.44 Å. At a charge of −1, with four unpaired electrons and 93% of the atoms' spin on one Cr, it has 3 S at 2.37 to 2.50 Å, 1 Se at 2.76 Å and 1 Al at 2.80 Å, where Cu had 3 S at 2.30 Å and 1 Se at 2.44 Å, and lies 0.5 Å off the site."]}, "run_times": {"this_property": ["Our DFT code, r²SCAN DFPT permittivity and Born charges with their ground state (8 atoms, 96 k-points, further k-points of its own for the field's response): 26 s on 16 vCPUs (AMD EPYC).", "Our DFT code, RPA@r²SCAN dielectric matrix at one q-point with its ground state (8 atoms, 4 k-points, 638 empty bands, 150 eV screening cutoff): 16 s on 16 vCPUs (AMD EPYC).", "Our DFT code, DD-RSH-CAM single point (8 atoms, 60 k-points): 66 s on 16 vCPUs (AMD EPYC).", "Our DFT code, DD-RSH-CAM's screened stand-in single point with band energies (8 atoms, 60 k-points, bands at 2 k-points): 70 s on 16 vCPUs (AMD EPYC).", "Our DFT code, r²SCAN single point (8 atoms, 60 k-points): 7 s on 4 vCPUs (AMD EPYC).", "Our DFT code, HSE06 single point with band energies (8 atoms, 60 k-points, bands at 2 k-points): 55 s on 16 vCPUs (AMD EPYC).", "Our DFT code, r²SCAN single point with band energies (8 atoms, 128 k-points, bands at 4 k-points): 12 s on 4 vCPUs (AMD EPYC).", "Our DFT code, r²SCAN DFPT Γ-point phonons, permittivity and Born charges with their ground state (8 atoms, 96 k-points, further k-points of its own for the field's response): 36 s on 16 vCPUs (AMD EPYC).", "pydefect, finite-size charge corrections, 48 runs: 2 to 3 s each on 4 vCPUs (AMD EPYC), summing to 1.8 min.", "Our DFT code, DD-RSH-CAM single point of a supercell, 6 runs (48 atoms, 1 k-point): from 3.1 min to 67 min (both of those: spin-polarised) on 4 vCPUs (Intel Xeon), summing to 1.9 h.", "Its runs, timed or not, include those on the perfect crystal, and the semilocal search for the defect's structures."]}}